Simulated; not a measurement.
{"title": "Selective deposition: Ru(dmbd)(CO)₃ [tricarbonyl(2,3-dimethylbutadiene)ruthenium] on a layer of the inhibitor AcOH [acetic acid] on amorphous SiO₂ with 4.1 OH per nm²", "layer": {"each_molecule_binds_by": "AcOH + OH* → C₂H₃O₂* + H₂O", "molecules_in_the_full_cell": 5, "molecules_per_nm2": 3.4, "note": "The layer is taken as given here, whether or not it would form and last at a process's temperature."}, "notation": "A star marks what is bound to the surface, and an inhibitor's group is written as its formula in square brackets.", "series": [{"series": "Selective deposition: Ru(dmbd)(CO)₃ [tricarbonyl(2,3-dimethylbutadiene)ruthenium] on a layer of AcOH [acetic acid] on each surface", "what_changes": "the surface"}, {"series": "Selective deposition: each precursor on a layer of AcOH [acetic acid] on amorphous SiO₂ with 4.1 OH per nm²", "what_changes": "the precursor"}, {"series": "Selective deposition: Ru(dmbd)(CO)₃ [tricarbonyl(2,3-dimethylbutadiene)ruthenium] on a layer of each inhibitor on amorphous SiO₂ with 4.1 OH per nm²", "what_changes": "the inhibitor"}], "method": {"slab": "The slab was cut from a glass that the learned potential PET-MAD-S 1.6 quenched from the melt, and that r²SCAN+rVV10 relaxed to zero stress. Its lower part is held, and the cut bonds there are capped with H or OH. That potential chose which silanols to condense, and annealed the top, and r²SCAN+rVV10 then chose among several forms. Learned potentials proposed the layer's packing. For this record DFT relaxed all but the 34 held atoms of the slab's 126 (Si₂₉C₁₀H₂₂O₆₅), in a periodic cell of 12.05 by 12.04 Å at 91° (1.45 nm²) that is 30 Å high. Those atoms and that height are the full layer's.", "dft": "Plane-wave PAW DFT, with a cutoff of 540 eV (around which the plane waves fade out), the Γ point alone, Gaussian smearing of 0.01 eV and a dipole correction. Each gas is one molecule in a box, at the same cutoff. Structures were converged on r²SCAN+rVV10's own forces, to 0.05 eV/Å, or at worst 0.1, unless a doubt says otherwise, by our optimiser, in which a learned potential only chooses the next point. Each energy is then a single point with a search for lower electronic states, magnetic ones included. The values in HSE06-D3(BJ), optB88-vdW, rev-vdW-DF2 and ωB97M-V are such single points on r²SCAN+rVV10's structures, and not those methods' own minima or saddles.", "search": "The structures were proposed by the potential PET-MAD (PET-MAD-S 1.6, learned from r²SCAN without spin), with D3(BJ) added. For binding, the whole precursor was dropped on the layer from up to 32 starts, and the lowest were briefly annealed with the layer. A reaction's own start counts as bound too, unless the potential's way in to it has a hump that would hinder it. A lower start behind such a hump is noted, or listed as a reaction if it binds by over 1.8 eV. Each search's energies count from the lowest, in DFT, of a few forms of the layer alone, among them any lower one that it had itself made. These reactions were searched, unless a note says otherwise: up to three sorts with the face itself, at the roomiest places that the layer leaves, and the likeliest of a few sorts of attack on the inhibitor. For each, the precursor was lowered into the layer from up to 32 starts, held with its bonds half made, and annealed. The lowest structures were climbed to saddles, or scanned along those bonds. Where the top was low, the precursor was also drawn back out by stages, to look for a higher point on its way in. DFT then converged the best path's top and its products, but didn't follow the path between them. A saddle has a negative curvature in DFT along the reacting bonds, and may have soft unstable motions besides. Where none was reached, the top is a structure that springs held, without the springs' energy, which can lie above or below the true saddle. Where the way in has a top too, the values are for the one whose free energy at 500 K is estimated to be higher, and each rate takes whichever is higher by its own method and temperature. A second learned potential also annealed some of the best structures, and its structure is used where DFT found that clearly lower. A lower pose or path, or another reaction altogether, may exist.", "states": "All of these are r²SCAN+rVV10's, unless a key names another method. An atom's number is its place in the cell, and a bonded neighbour is any atom within about 1.3 times the sum of the covalent radii, which at a saddle can be a mere contact. Energies count from the surface before the step, with any arriving gas far away. A slab's gap and edges are those of the whole thin slab at its k-points, surface states and underside included, so they aren't the material's own. The dipole is the whole cell's, and is positive where its positive end is on top. The room above a site is the mean distance to the inhibitors' nearest heavy atom from points 1.5, 3 and 4.5 Å above it, each counted up to 6 Å. Positions are those of the precursor and the atoms that hold it, with the vacuum along +z.", "rates": "Rates are by transition-state theory, from each named method's energies on r²SCAN+rVV10's structures, with a value for each temperature. The spread is the range of the methods' logarithms. rev-vdW-DF2 and optB88-vdW are close kin, so their agreement shows little. Gases are ideal, with their translation, rigid rotation, symmetry number and spin. Calculated vibrations are r²SCAN+rVV10's harmonic ones, of the whole molecule and of the surface's light atoms that it engages. A small imaginary one counts as real, and any under 50 cm⁻¹ is raised to that. Estimated vibrations come from a rule of ours, which turns a gas's rigid motions into soft vibrations and is fitted to calculated ones, so their prefactors are only typical ones. On 919 calculated states, most of them outside that fit, it misses the free energy's thermal part by 12% on average (about 13-fold in a rate at 280 °C), and by far more with bulky ligands, so it's shifted to match a like calculated state where there is one. For a bulky precursor that is bonded or reacting on an insulator's layer, that shift instead comes from fits of ours to how tightly its structure is held, made on about 4,000 calculated states. With each face left out in turn, they miss those states' thermal part by 5% on average (about threefold in a rate at 250 °C). They're less sure in the most crowded states, and at a top that is no saddle. Every site is taken to cover 0.2 nm², to match the calculated one, to ignore its neighbours and to trap each molecule that strikes it while it's empty. Desorption follows from that by detailed balance. “At once” marks a constant over kT/h, about 10¹³ s⁻¹, where this theory fails and no spread is given. A reaction's rate is how fast an unreacted site is converted for good, if that were its only reaction. A product can fall back until its by-product leaves, or until a further step uses it up, which is assumed to take a second. Only the time that a site spends unreacted is counted, so a rate can exceed that step's. The rate includes the wait for a molecule, so it can't exceed the collisions, and methods that all reach that limit may still differ on the barrier. Tunnelling, other conformers and a weakly bound molecule's free gliding are left out, so the spread isn't the whole error. These are single steps on an ideal face, and not rates of growth."}, "known_errors": ["This method's transition states missed our check against measurements: r²SCAN+rVV10 put 18 of 19, mostly of small molecules on silicon and metals, lower against the gas than experiments do, and was off by 0.38 eV on average (76% of their mean size, or 3.7 decades in a rate at 250 °C), and rev-vdW-DF2 by 0.30 eV (59%). A second check judged r²SCAN+rVV10's mean errors by pass marks that we fixed beforehand. Its measurements are mostly of small molecules, and its desorptions mostly of weakly bound ones, near 200 K. The 55 free-energy barriers to desorption from metals were 22% off, mostly too high, which passes, but is no better than guessing one value for all (rev-vdW-DF2 was 30% off, mostly too low, and misses). Without Au and Ag r²SCAN+rVV10's error is 32%, which would miss. The 31 on bare oxides and graphite were 18% off, which passes (rev-vdW-DF2 was 29% off, and misses). The 20 prefactors of desorption were 1.5 decades off, mostly too high, which only just passes, but is no better than guessing one value for all. The 16 free-energy barriers to a first reaction on metals were 26% off, mostly too low, which misses (rev-vdW-DF2 was 26% off, mostly too low, and misses). The 14 free-energy barriers to a layer's decomposition on metals were 51% off, mostly too high, which misses, and is no better than guessing one value for all (rev-vdW-DF2 was 50% off, and misses). The worst was four times too high, in a perfect layer that left its fragments no free site, and 3 more layers gave no value. The 10 chances that a precursor reacts at a collision were 4.2 decades off, too high in 8, which misses, and is no better than guessing one value for all (rev-vdW-DF2 was 4.0 decades off, too high in 8, and misses). About half of those references are our estimates from the dose that saturates a face, whereas the calculation is for its best site. The 12 chances that H₂ or CH₄ reacts at a collision with a metal were 1.6 decades off, too high in 12, which passes (rev-vdW-DF2 was 1.0 decades off, too high in 10, and passes). The 43 full layers' densities were 27% off, which misses. On metals the outcome was right for 42 of 43 molecules that react on heating, and 18 of 27 that leave whole, which misses. Another 5 of its slowest cases hadn't ended. No rate was checked for a precursor of Mo, Ru or Hf, on a native oxide, or for any precursor on a layer.", "The layer is one packing in a small periodic cell, on an ideal slab, and a missing molecule repeats in every cell. A real layer has a range of gaps, and boundaries and dirt, and can spread aside to make room. A co-reactant can also change it, as by hydrolysing a silane's remaining ligands. So these numbers don't say whether a real film grows. No barrier in a layer has been checked against a measurement.", "Forty cases on layers were searched again, from another seed and with twice the effort. In r²SCAN+rVV10, 76 bound states moved by 0.06 eV on average (5% of the binding), and three were lower by 0.2 to 0.9 eV. 126 reactions' tops moved by 0.15 eV (13% of their mean distance from the gas's level): 12 were lower by 0.2 to 1.3 eV, and 14 higher by 0.2 to 1.0. So the fastest rate at 250 °C moved over a hundredfold on 17 of 75 faces. Both searches share their potentials and their rules for sites, and can miss the same path.", "Outside the rates, energies are electronic ones, extrapolated to no smearing, with no zero-point, thermal or entropy terms and no spin–orbit coupling. They hold for this slab and coverage, and the slab's size wasn't varied for this case.", "These are calculated steps on ideal slabs, and no forecast of whether or where a film grows, even where the methods agree. A rule that we built on such steps called 22 of 50 published cases of selective deposition rightly (44%), where always saying “no selectivity” gets 25.", "The SiO₂ slab isn't in its lowest form. The values here count from the slab as it was prepared, unless they say otherwise."], "doubts": ["This is one patch of 1.5 nm² of one glass, whose sites differ from each other and from other patches'. It has strained small rings, and hollows about 5 Å deep."], "on_the_full_layer": {"the_layer_alone": {"room_above_the_roomiest_site_Å": 3.6, "gap_eV": {"r²SCAN+rVV10": 5.3, "HSE06-D3(BJ)": 6.63}, "band_edges_from_the_vacuum_eV": {"r²SCAN+rVV10": {"highest_filled": -6.75, "lowest_empty": -1.45}, "HSE06-D3(BJ)": {"highest_filled": -7.69, "lowest_empty": -1.06}}, "dipole_e_Å": -0.03}, "binding": {"value": {"quantity": "adsorption energy of the whole precursor, which is negative where it binds", "eV": {"r²SCAN+rVV10": -0.78, "HSE06-D3(BJ)": -0.78, "optB88-vdW": -0.97, "rev-vdW-DF2": -0.64, "ωB97M-V": -0.84}, "agreement": "The slab's 5 methods with dispersion agree on the sign, and span 0.33 eV, or 42% of r²SCAN+rVV10's value."}, "held_by": "no bond or hydrogen bond, going by distances", "shortest_distances_Å": {"its O to an inhibitor's C": 2.85}, "height_of_its_Ru_above_the_undisturbed_layer's_highest_heavy_atom_Å": 0.2, "bader_charge_of_the_bound_molecule_e": -0.01}, "reactions": [{"sort": "addition of the face's O–H to its dmbd ligand and its Ru", "equation": "O–H* + Ru(dmbd)(CO)₃ → O–Ru(CO)₃(dmbd·H)*", "outcome": "DFT converged a saddle, which in the learned potential leads from the whole precursor to the products. On the way in between the inhibitors, the potential found no hump that lay above both its own top of the reaction and a level 1.1 eV under the gas.", "values": [{"quantity": "energy of the saddle, from the layer and the gas apart", "eV": {"r²SCAN+rVV10": 2.02, "HSE06-D3(BJ)": 2.19, "optB88-vdW": 1.8, "rev-vdW-DF2": 2.19, "ωB97M-V": 2.0}, "agreement": "The slab's 5 methods with dispersion agree on the sign, and span 0.39 eV, or 19% of r²SCAN+rVV10's value."}, {"quantity": "barrier, from the bound precursor to the saddle", "eV": {"r²SCAN+rVV10": 2.8, "HSE06-D3(BJ)": 2.97, "optB88-vdW": 2.77, "rev-vdW-DF2": 2.83, "ωB97M-V": 2.84}, "agreement": "The slab's 5 methods with dispersion span 0.20 eV, or 7% of r²SCAN+rVV10's value."}, {"quantity": "reaction energy with all the products on the surface, from the layer and the gas apart", "eV": {"r²SCAN+rVV10": 0.17, "HSE06-D3(BJ)": 0.4, "optB88-vdW": 0.0, "rev-vdW-DF2": 0.43, "ωB97M-V": 0.21}, "agreement": "The slab's 5 methods with dispersion span 0.43 eV, or 253% of r²SCAN+rVV10's value."}], "states": [{"state": "the reaction's top", "energy_eV": 2.02, "lengths_Å": {"H91–C128": 1.45, "Ru127–O90": 2.28, "O90–H91": 1.24, "Ru127–C128": 2.27}, "height_of_its_Ru_above_the_undisturbed_layer's_highest_heavy_atom_Å": -0.4, "bonded_neighbours_Å": {"O90": "H91 1.24, Si72 1.61, Ru127 2.28", "H91": "O90 1.24, Ru127 1.95", "Ru127": "C146 1.84, C148 1.89, C144 2.00, C133 2.15, C128 2.27, H91 1.95, O90 2.28", "C128": "H134 1.09, H135 1.10, C129 1.50, Ru127 2.27"}, "bader_charges_e": {"O90": -1.46, "H91": 0.46, "Ru127": 1.05, "C128": -0.36}, "gap_eV": {"r²SCAN+rVV10": 2.63, "HSE06-D3(BJ)": 3.56}, "dipole_e_Å": -0.31}, {"state": "the products on the surface", "energy_eV": 0.17, "lengths_Å": {"H91–C128": 1.1, "Ru127–O90": 2.12, "O90–H91": 5.7, "Ru127–C128": 4.38}, "height_of_its_Ru_above_the_undisturbed_layer's_highest_heavy_atom_Å": -0.6, "bonded_neighbours_Å": {"O90": "Si72 1.57, Ru127 2.12", "H91": "C128 1.10", "Ru127": "C148 1.85, C146 1.86, C144 1.99, C133 2.19, O90 2.12, O109 2.16", "C128": "H135 1.09, H134 1.10, H91 1.10, C129 1.50"}, "bader_charges_e": {"O90": -1.51, "H91": -0.02, "Ru127": 1.19, "C128": 0.04}, "gap_eV": {"r²SCAN+rVV10": 2.53, "HSE06-D3(BJ)": 3.4}, "dipole_e_Å": -0.07}]}, {"sort": "loss of its CO to the gas", "equation": "Ru(dmbd)(CO)₃ → Ru(dmbd)(CO)₂* + CO", "outcome": "Its products didn't keep their bonds as DFT relaxed them."}, {"sort": "an attack at a lone pair of the inhibitor's O", "equation": "[C₂H₃O₂]* + Ru(dmbd)(CO)₃ → [C₂H₃O₂]Ru(dmbd)(CO)₂* + CO", "outcome": "DFT converged a saddle. On the way in between the inhibitors, the potential found no hump that lay above both its own top of the reaction and a level 1.1 eV under the gas.", "doubts": ["Some of these results are doubtful; see the notes after them."], "values": [{"quantity": "energy of the saddle, from the layer and the gas apart", "eV": {"r²SCAN+rVV10": 0.94, "HSE06-D3(BJ)": 1.01, "optB88-vdW": 0.66, "rev-vdW-DF2": 1.03, "ωB97M-V": 0.85}, "agreement": "The slab's 5 methods with dispersion agree on the sign, and span 0.37 eV, or 39% of r²SCAN+rVV10's value."}, {"quantity": "barrier, from the bound precursor to the saddle", "eV": {"r²SCAN+rVV10": 1.72, "HSE06-D3(BJ)": 1.79, "optB88-vdW": 1.62, "rev-vdW-DF2": 1.66, "ωB97M-V": 1.69}, "agreement": "The slab's 5 methods with dispersion span 0.17 eV, or 10% of r²SCAN+rVV10's value."}, {"quantity": "reaction energy with all the products on the surface, from the layer and the gas apart", "eV": {"r²SCAN+rVV10": 0.57, "HSE06-D3(BJ)": 0.56, "optB88-vdW": 0.28, "rev-vdW-DF2": 0.67, "ωB97M-V": 0.29}, "agreement": "The slab's 5 methods with dispersion agree on the sign, and span 0.39 eV, or 68% of r²SCAN+rVV10's value."}, {"quantity": "reaction energy with its last product in the gas, from the layer and the gas apart", "eV": {"r²SCAN+rVV10": 0.75, "HSE06-D3(BJ)": 0.76, "optB88-vdW": 0.54, "rev-vdW-DF2": 0.84, "ωB97M-V": 0.48}, "agreement": "The slab's 5 methods with dispersion agree on the sign, and span 0.36 eV, or 48% of r²SCAN+rVV10's value."}], "states": [{"state": "the reaction's top", "energy_eV": 0.94, "lengths_Å": {"Ru127–O95": 2.67, "Ru127–C144": 2.57}, "height_of_its_Ru_above_the_undisturbed_layer's_highest_heavy_atom_Å": 0.6, "bonded_neighbours_Å": {"O95": "C93 1.21", "Ru127": "C146 1.87, C148 1.87, C133 2.10, C128 2.22, C131 2.23, C129 2.28", "C144": "O145 1.14"}, "bader_charges_e": {"O95": -1.23, "Ru127": 0.86, "C144": 1.13}, "gap_eV": {"r²SCAN+rVV10": 2.37, "HSE06-D3(BJ)": 3.22}, "dipole_e_Å": -0.33}, {"state": "the products on the surface", "energy_eV": 0.57, "lengths_Å": {"Ru127–O95": 2.23, "Ru127–C144": 5.86}, "height_of_its_Ru_above_the_undisturbed_layer's_highest_heavy_atom_Å": 0.3, "bonded_neighbours_Å": {"O95": "C93 1.22, Ru127 2.23", "Ru127": "C148 1.88, C146 1.88, C133 2.11, C128 2.20, C131 2.21, C129 2.23, O95 2.23", "C144": "O145 1.13"}, "bader_charges_e": {"O95": -1.21, "Ru127": 0.91, "C144": 1.21}, "gap_eV": {"r²SCAN+rVV10": 3.08, "HSE06-D3(BJ)": 4.01}, "dipole_e_Å": -0.49}, {"state": "the surface without what leaves", "energy_eV": 0.75, "lengths_Å": {"Ru127–O95": 2.23}, "height_of_its_Ru_above_the_undisturbed_layer's_highest_heavy_atom_Å": 0.3, "bonded_neighbours_Å": {"O95": "C93 1.22, Ru127 2.23", "Ru127": "C146 1.88, C148 1.88, C133 2.11, C128 2.20, C131 2.20, C129 2.23, O95 2.23"}, "bader_charges_e": {"O95": -1.21, "Ru127": 0.91}, "gap_eV": {"r²SCAN+rVV10": 3.08, "HSE06-D3(BJ)": 4.01}, "dipole_e_Å": -0.47}], "positions_Å": {"the reaction's top": "C93 6.06 5.49 15.77; O95 5.67 5.22 16.88; Ru127 5.90 6.73 19.08; C128 5.43 8.41 17.70; C129 4.25 8.20 18.48; C130 2.97 7.88 17.78; C131 4.38 8.15 19.89; C132 3.25 7.87 20.83; C133 5.73 8.36 20.38; H134 5.33 8.29 16.63; H135 6.12 9.20 17.99; H136 2.53 8.81 17.43; H137 3.16 7.26 16.90; H138 2.24 7.37 18.40; H139 2.55 7.13 20.43; H140 2.68 8.78 21.03; H141 3.63 7.50 21.78; H142 5.88 8.20 21.45; H143 6.31 9.20 20.01; C144 3.93 5.09 18.85; O145 3.80 4.01 19.20; C146 6.16 5.56 20.51; O147 6.36 4.87 21.42; C148 7.71 6.70 18.62; O149 8.85 6.81 18.44"}, "notes_on_the_results": {"doubts": ["Its saddle wasn't followed down to the reactants and the products."]}}], "rates": {"celsius": [150, 250, 350], "gas_pressure_Pa": 10, "log10_collisions_with_a_site_per_second": [4.2, 4.1, 4.1], "the_whole_molecule": {"vibrations": "estimated", "entropy_of_adsorption_J_per_mol_K_at_250_C_and_1_bar": -201, "desorption": {"log10_prefactor_per_second_at_250_C": 18.4, "arrhenius_activation_energy_eV_at_250_C": {"r²SCAN+rVV10": 0.67, "optB88-vdW": 0.85, "HSE06-D3(BJ)": 0.67, "ωB97M-V": 0.73}, "log10_rate_constant_per_second": {"r²SCAN+rVV10": [10.5, 12.0, 13.0], "rev-vdW-DF2": [12.2, "at once", "at once"], "optB88-vdW": [8.3, 10.2, 11.5], "HSE06-D3(BJ)": [10.4, 12.0, 13.0], "ωB97M-V": [9.7, 11.4, 12.5], "spread": [3.9, null, null]}}, "log10_share_of_sites_taken_if_it_did_not_react": {"r²SCAN+rVV10": [-6.3, -7.9, -8.9], "rev-vdW-DF2": [-8.0, -9.2, -10.1], "optB88-vdW": [-4.1, -6.1, -7.4], "HSE06-D3(BJ)": [-6.3, -7.8, -8.9], "ωB97M-V": [-5.5, -7.3, -8.4], "spread": [3.9, 3.1, 2.7]}}, "reactions": [{"equation": "O–H* + Ru(dmbd)(CO)₃ → O–Ru(CO)₃(dmbd·H)*", "vibrations": "estimated", "over_its_transition_state_from_the_bound_molecule": {"log10_prefactor_per_second_at_250_C": 12.4, "log10_rate_constant_per_second": {"r²SCAN+rVV10": [-19.4, -13.3, -9.2], "rev-vdW-DF2": [-19.8, -13.6, -9.4], "optB88-vdW": [-19.0, -13.0, -8.9], "HSE06-D3(BJ)": [-21.4, -14.9, -10.5], "ωB97M-V": [-19.9, -13.7, -9.5], "spread": [2.4, 1.9, 1.6]}}, "log10_rate_per_site_per_second_if_it_were_the_only_reaction": {"r²SCAN+rVV10": [-25.7, -21.2, -18.1], "rev-vdW-DF2": [-27.7, -22.9, -19.7], "optB88-vdW": [-23.1, -19.1, -16.4], "HSE06-D3(BJ)": [-27.7, -22.8, -19.5], "ωB97M-V": [-25.4, -21.0, -18.0], "spread": [4.6, 3.8, 3.3]}}, {"equation": "[C₂H₃O₂]* + Ru(dmbd)(CO)₃ → [C₂H₃O₂]Ru(dmbd)(CO)₂* + CO, where the inhibitor's group is in square brackets", "vibrations": "calculated and estimated", "over_its_transition_state_from_the_bound_molecule": {"log10_prefactor_per_second_at_250_C": 14.2, "arrhenius_activation_energy_eV_at_250_C": {"r²SCAN+rVV10": 1.69, "rev-vdW-DF2": 1.64, "optB88-vdW": 1.59, "HSE06-D3(BJ)": 1.76, "ωB97M-V": 1.67}, "log10_rate_constant_per_second": {"r²SCAN+rVV10": [-6.0, -2.2, 0.4], "rev-vdW-DF2": [-5.3, -1.6, 0.9], "optB88-vdW": [-4.8, -1.2, 1.3], "HSE06-D3(BJ)": [-6.9, -2.9, -0.1], "ωB97M-V": [-5.7, -1.9, 0.7], "spread": [2.1, 1.7, 1.4]}}, "log10_reverse_rate_constant_per_second": {"r²SCAN+rVV10": [8.7, 9.5, 10.1], "rev-vdW-DF2": [8.9, 9.6, 10.2], "optB88-vdW": [8.5, 9.4, 9.9], "HSE06-D3(BJ)": [7.7, 8.7, 9.4], "ωB97M-V": [6.4, 7.6, 8.5], "spread": [2.5, 2.0, 1.7]}, "desorption_of_its_by_product": {"log10_rate_constant_per_second": {"r²SCAN+rVV10": ["at once", "at once", "at once"], "rev-vdW-DF2": ["at once", "at once", "at once"], "optB88-vdW": [12.9, "at once", "at once"], "HSE06-D3(BJ)": ["at once", "at once", "at once"], "ωB97M-V": ["at once", "at once", "at once"]}}, "log10_chance_that_a_colliding_molecule_reacts_before_it_leaves": {"r²SCAN+rVV10": [-16.5, -14.2, -12.6], "rev-vdW-DF2": [-17.5, -15.0, -13.3], "optB88-vdW": [-13.1, -11.4, -10.3], "HSE06-D3(BJ)": [-17.3, -14.8, -13.1], "ωB97M-V": [-15.4, -13.3, -11.8], "spread": [4.4, 3.6, 3.0]}, "log10_rate_per_site_per_second_if_it_were_the_only_reaction": {"r²SCAN+rVV10": [-12.3, -10.0, -8.5], "rev-vdW-DF2": [-13.3, -10.8, -9.1], "optB88-vdW": [-8.9, -7.3, -6.2], "HSE06-D3(BJ)": [-13.1, -10.7, -9.0], "ωB97M-V": [-11.2, -9.2, -7.7], "spread": [4.4, 3.5, 2.9]}}]}}, "on_the_layer_with_one_molecule_missing": {"the_layer_alone": {"room_above_the_roomiest_site_Å": 5.2, "gap_eV": {"r²SCAN+rVV10": 5.16, "HSE06-D3(BJ)": 6.57}, "band_edges_from_the_vacuum_eV": {"r²SCAN+rVV10": {"highest_filled": -7.01, "lowest_empty": -1.85}, "HSE06-D3(BJ)": {"highest_filled": -7.95, "lowest_empty": -1.38}}, "dipole_e_Å": -0.27}, "binding": {"value": {"quantity": "adsorption energy of the whole precursor, which is negative where it binds", "eV": {"r²SCAN+rVV10": -0.74, "HSE06-D3(BJ)": -0.76, "optB88-vdW": -0.97, "rev-vdW-DF2": -0.65, "ωB97M-V": -0.78}, "agreement": "The slab's 5 methods with dispersion agree on the sign, and span 0.32 eV, or 43% of r²SCAN+rVV10's value."}, "held_by": "no bond or hydrogen bond, going by distances", "shortest_distances_Å": {"its O to the face's H": 2.44}, "height_of_its_Ru_above_the_undisturbed_layer's_highest_heavy_atom_Å": 0.7, "bader_charge_of_the_bound_molecule_e": 0.01}, "reactions": [{"sort": "addition of the face's O–H to its dmbd ligand and its Ru", "equation": "O–H* + Ru(dmbd)(CO)₃ → O–Ru(CO)₃(dmbd·H)*", "outcome": "DFT converged a saddle, which in the learned potential leads from the whole precursor to the products. On the way in between the inhibitors, the potential found no hump that lay above both its own top of the reaction and a level 1.1 eV under the gas.", "values": [{"quantity": "energy of the saddle, from the layer and the gas apart", "eV": {"r²SCAN+rVV10": 0.71, "HSE06-D3(BJ)": 0.67, "optB88-vdW": 0.36, "rev-vdW-DF2": 0.7, "ωB97M-V": 0.69}, "agreement": "The slab's 5 methods with dispersion agree on the sign, and span 0.35 eV, or 49% of r²SCAN+rVV10's value."}, {"quantity": "barrier, from the bound precursor to the saddle", "eV": {"r²SCAN+rVV10": 1.44, "HSE06-D3(BJ)": 1.43, "optB88-vdW": 1.33, "rev-vdW-DF2": 1.35, "ωB97M-V": 1.47}, "agreement": "The slab's 5 methods with dispersion span 0.14 eV, or 10% of r²SCAN+rVV10's value."}, {"quantity": "reaction energy with all the products on the surface, from the layer and the gas apart", "eV": {"r²SCAN+rVV10": -0.41, "HSE06-D3(BJ)": -0.33, "optB88-vdW": -0.71, "rev-vdW-DF2": -0.26, "ωB97M-V": -0.48}, "agreement": "The slab's 5 methods with dispersion agree on the sign, and span 0.45 eV, or 110% of r²SCAN+rVV10's value."}], "states": [{"state": "the reaction's top", "energy_eV": 0.71, "lengths_Å": {"H91–C123": 1.24, "Ru122–O90": 2.97, "O90–H91": 1.51, "Ru122–C123": 2.36}, "height_of_its_Ru_above_the_undisturbed_layer's_highest_heavy_atom_Å": -0.1, "bonded_neighbours_Å": {"O90": "Si71 1.56", "H91": "C123 1.24", "Ru122": "C141 1.85, C139 1.92, C143 1.97, C124 2.18, C128 2.20, C126 2.24, C123 2.36", "C123": "H129 1.09, H130 1.10, H91 1.24, C124 1.49, Ru122 2.36"}, "bader_charges_e": {"O90": -1.53, "H91": 0.28, "Ru122": 0.96, "C123": -0.23}, "gap_eV": {"r²SCAN+rVV10": 3.57, "HSE06-D3(BJ)": 4.64}, "dipole_e_Å": 0.06}, {"state": "the products on the surface", "energy_eV": -0.41, "lengths_Å": {"H91–C123": 1.08, "Ru122–O90": 2.08, "O90–H91": 2.41, "Ru122–C123": 3.13}, "height_of_its_Ru_above_the_undisturbed_layer's_highest_heavy_atom_Å": -0.7, "bonded_neighbours_Å": {"O90": "Si71 1.56, Ru122 2.08", "H91": "C123 1.08", "Ru122": "C141 1.85, C139 1.93, C143 1.93, C128 2.22, C126 2.29, C124 2.33, O90 2.08", "C123": "H91 1.08, H129 1.09, H130 1.10, C124 1.50"}, "bader_charges_e": {"O90": -1.52, "H91": -0.01, "Ru122": 1.09, "C123": 0.06}, "gap_eV": {"r²SCAN+rVV10": 3.87, "HSE06-D3(BJ)": 4.82}, "dipole_e_Å": -0.05}]}, {"sort": "loss of its CO to the gas", "equation": "Ru(dmbd)(CO)₃ → Ru(dmbd)(CO)₂* + CO", "outcome": "DFT converged a saddle, which in the learned potential leads from the whole precursor to the products. On the way in between the inhibitors, the potential found no hump that lay above both its own top of the reaction and a level 1.1 eV under the gas.", "values": [{"quantity": "energy of the saddle, from the layer and the gas apart", "eV": {"r²SCAN+rVV10": 1.05, "HSE06-D3(BJ)": 1.01, "optB88-vdW": 0.72, "rev-vdW-DF2": 1.13, "ωB97M-V": 0.8}, "agreement": "The slab's 5 methods with dispersion agree on the sign, and span 0.41 eV, or 39% of r²SCAN+rVV10's value."}, {"quantity": "barrier, from the bound precursor to the saddle", "eV": {"r²SCAN+rVV10": 1.78, "HSE06-D3(BJ)": 1.77, "optB88-vdW": 1.69, "rev-vdW-DF2": 1.78, "ωB97M-V": 1.58}, "agreement": "The slab's 5 methods with dispersion span 0.20 eV, or 11% of r²SCAN+rVV10's value."}, {"quantity": "reaction energy with all the products on the surface, from the layer and the gas apart", "eV": {"r²SCAN+rVV10": 1.0, "HSE06-D3(BJ)": 0.92, "optB88-vdW": 0.68, "rev-vdW-DF2": 1.09, "ωB97M-V": 0.68}, "agreement": "The slab's 5 methods with dispersion agree on the sign, and span 0.41 eV, or 41% of r²SCAN+rVV10's value."}, {"quantity": "reaction energy with its last product in the gas, from the layer and the gas apart", "eV": {"r²SCAN+rVV10": 1.19, "HSE06-D3(BJ)": 1.12, "optB88-vdW": 0.93, "rev-vdW-DF2": 1.27, "ωB97M-V": 0.85}, "agreement": "The slab's 5 methods with dispersion agree on the sign, and span 0.42 eV, or 35% of r²SCAN+rVV10's value."}], "states": [{"state": "the reaction's top", "energy_eV": 1.05, "lengths_Å": {"Ru122–O80": 2.8, "Ru122–C141": 3.01}, "height_of_its_Ru_above_the_undisturbed_layer's_highest_heavy_atom_Å": -0.2, "bonded_neighbours_Å": {"O80": "Si75 1.64, Si79 1.64", "Ru122": "C139 1.87, C143 1.88, C123 2.08, C124 2.22, C128 2.23, C126 2.29", "C141": "O142 1.13"}, "bader_charges_e": {"O80": -1.67, "Ru122": 0.82, "C141": 1.16}, "gap_eV": {"r²SCAN+rVV10": 2.68, "HSE06-D3(BJ)": 3.54}, "dipole_e_Å": -0.33}, {"state": "the products on the surface", "energy_eV": 1.0, "lengths_Å": {"Ru122–O80": 2.51, "Ru122–C141": 5.43}, "height_of_its_Ru_above_the_undisturbed_layer's_highest_heavy_atom_Å": -0.6, "bonded_neighbours_Å": {"O80": "Si75 1.65, Si79 1.66", "Ru122": "C139 1.88, C143 1.88, C123 2.09, C128 2.20, C124 2.21, C126 2.27", "C141": "O142 1.12"}, "bader_charges_e": {"O80": -1.66, "Ru122": 0.82, "C141": 1.21}, "gap_eV": {"r²SCAN+rVV10": 3.0, "HSE06-D3(BJ)": 3.87}, "dipole_e_Å": -0.39}, {"state": "the surface without what leaves", "energy_eV": 1.19, "lengths_Å": {"Ru122–O80": 2.51}, "height_of_its_Ru_above_the_undisturbed_layer's_highest_heavy_atom_Å": -0.6, "bonded_neighbours_Å": {"O80": "Si75 1.65, Si79 1.65", "Ru122": "C139 1.88, C143 1.88, C123 2.09, C128 2.20, C124 2.21, C126 2.27"}, "bader_charges_e": {"O80": -1.66, "Ru122": 0.82}, "gap_eV": {"r²SCAN+rVV10": 2.99, "HSE06-D3(BJ)": 3.85}, "dipole_e_Å": -0.46}]}, {"sort": "an attack at a lone pair of the inhibitor's O", "equation": "[C₂H₃O₂]* + Ru(dmbd)(CO)₃ → [C₂H₃O₂]Ru(dmbd)(CO)₂* + CO", "outcome": "DFT converged a saddle. On the way in between the inhibitors, the potential found no hump that lay above both its own top of the reaction and a level 1.1 eV under the gas.", "doubts": ["Some of these results are doubtful; see the notes after them."], "values": [{"quantity": "energy of the saddle, from the layer and the gas apart", "eV": {"r²SCAN+rVV10": 0.99, "HSE06-D3(BJ)": 1.14, "optB88-vdW": 0.79, "rev-vdW-DF2": 1.08, "ωB97M-V": 0.98}, "agreement": "The slab's 5 methods with dispersion agree on the sign, and span 0.35 eV, or 35% of r²SCAN+rVV10's value."}, {"quantity": "barrier, from the bound precursor to the saddle", "eV": {"r²SCAN+rVV10": 1.72, "HSE06-D3(BJ)": 1.9, "optB88-vdW": 1.76, "rev-vdW-DF2": 1.73, "ωB97M-V": 1.75}, "agreement": "The slab's 5 methods with dispersion span 0.18 eV, or 10% of r²SCAN+rVV10's value."}, {"quantity": "reaction energy with all the products on the surface, from the layer and the gas apart", "eV": {"r²SCAN+rVV10": 0.61, "HSE06-D3(BJ)": 0.62, "optB88-vdW": 0.36, "rev-vdW-DF2": 0.71, "ωB97M-V": 0.34}, "agreement": "The slab's 5 methods with dispersion agree on the sign, and span 0.37 eV, or 61% of r²SCAN+rVV10's value."}, {"quantity": "reaction energy with its last product in the gas, from the layer and the gas apart", "eV": {"r²SCAN+rVV10": 0.79, "HSE06-D3(BJ)": 0.82, "optB88-vdW": 0.61, "rev-vdW-DF2": 0.88, "ωB97M-V": 0.54}, "agreement": "The slab's 5 methods with dispersion agree on the sign, and span 0.34 eV, or 43% of r²SCAN+rVV10's value."}], "states": [{"state": "the reaction's top", "energy_eV": 0.99, "lengths_Å": {"Ru122–O118": 2.59, "Ru122–C139": 2.49}, "height_of_its_Ru_above_the_undisturbed_layer's_highest_heavy_atom_Å": 1.0, "bonded_neighbours_Å": {"O118": "C116 1.22", "Ru122": "C141 1.87, C143 1.87, C128 2.10, C126 2.23, C123 2.23, C124 2.27, C139 2.49", "C139": "O140 1.14, Ru122 2.49"}, "bader_charges_e": {"O118": -1.24, "Ru122": 0.89, "C139": 1.08}, "gap_eV": {"r²SCAN+rVV10": 2.56, "HSE06-D3(BJ)": 3.4}, "dipole_e_Å": -0.08}, {"state": "the products on the surface", "energy_eV": 0.61, "lengths_Å": {"Ru122–O118": 2.21, "Ru122–C139": 6.16}, "height_of_its_Ru_above_the_undisturbed_layer's_highest_heavy_atom_Å": 0.6, "bonded_neighbours_Å": {"O118": "C116 1.22, Ru122 2.21", "Ru122": "C143 1.87, C141 1.88, C128 2.12, C126 2.19, C123 2.21, C124 2.22, O118 2.21", "C139": "O140 1.13"}, "bader_charges_e": {"O118": -1.23, "Ru122": 0.91, "C139": 1.22}, "gap_eV": {"r²SCAN+rVV10": 3.22, "HSE06-D3(BJ)": 4.08}, "dipole_e_Å": -0.45}, {"state": "the surface without what leaves", "energy_eV": 0.79, "lengths_Å": {"Ru122–O118": 2.21}, "height_of_its_Ru_above_the_undisturbed_layer's_highest_heavy_atom_Å": 0.6, "bonded_neighbours_Å": {"O118": "C116 1.22, Ru122 2.21", "Ru122": "C143 1.87, C141 1.87, C128 2.12, C126 2.20, C123 2.21, C124 2.22, O118 2.21"}, "bader_charges_e": {"O118": -1.23, "Ru122": 0.91}, "gap_eV": {"r²SCAN+rVV10": 3.24, "HSE06-D3(BJ)": 4.11}, "dipole_e_Å": -0.38}], "positions_Å": {"the reaction's top": "C116 7.59 10.39 16.06; O118 6.90 10.87 16.93; Ru122 7.15 10.74 19.51; C123 5.60 12.32 19.26; C124 4.93 11.14 19.70; C125 3.87 10.55 18.82; C126 5.41 10.50 20.88; C127 4.82 9.26 21.46; C128 6.56 11.14 21.49; H129 5.35 12.68 18.27; H130 5.88 13.09 19.98; H131 2.93 11.09 18.99; H132 4.13 10.69 17.77; H133 3.69 9.50 19.00; H134 5.59 8.67 21.97; H135 4.34 8.61 20.72; H136 4.06 9.51 22.21; H137 7.03 10.59 22.30; H138 6.54 12.21 21.67; C139 6.31 8.61 18.54; O140 6.26 7.54 18.93; C141 8.35 9.45 20.14; O142 9.09 8.71 20.62; C143 8.50 12.00 19.19; O144 9.29 12.84 19.12"}, "notes_on_the_results": {"doubts": ["Its saddle wasn't followed down to the reactants and the products."]}}], "rates": {"celsius": [150, 250, 350], "gas_pressure_Pa": 10, "log10_collisions_with_a_site_per_second": [4.2, 4.1, 4.1], "the_whole_molecule": {"vibrations": "estimated", "entropy_of_adsorption_J_per_mol_K_at_250_C_and_1_bar": -201, "desorption": {"log10_prefactor_per_second_at_250_C": 18.4, "arrhenius_activation_energy_eV_at_250_C": {"r²SCAN+rVV10": 0.62, "optB88-vdW": 0.86, "HSE06-D3(BJ)": 0.64, "ωB97M-V": 0.66}, "log10_rate_constant_per_second": {"r²SCAN+rVV10": [11.0, 12.4, "at once"], "rev-vdW-DF2": [12.0, "at once", "at once"], "optB88-vdW": [8.2, 10.2, 11.5], "HSE06-D3(BJ)": [10.7, 12.2, "at once"], "ωB97M-V": [10.5, 12.0, 13.1], "spread": [3.8, null, null]}}, "log10_share_of_sites_taken_if_it_did_not_react": {"r²SCAN+rVV10": [-6.8, -8.3, -9.3], "rev-vdW-DF2": [-7.8, -9.1, -10.0], "optB88-vdW": [-4.0, -6.0, -7.4], "HSE06-D3(BJ)": [-6.5, -8.1, -9.1], "ωB97M-V": [-6.3, -7.9, -8.9], "spread": [3.8, 3.1, 2.6]}}, "reactions": [{"equation": "O–H* + Ru(dmbd)(CO)₃ → O–Ru(CO)₃(dmbd·H)*", "note": "By r²SCAN+rVV10 at 150 °C its product mostly falls back, so its rate rests on the assumed further step, and would be higher if that is quicker.", "vibrations": "calculated and estimated", "over_its_transition_state_from_the_bound_molecule": {"log10_prefactor_per_second_at_250_C": 12.7, "arrhenius_activation_energy_eV_at_250_C": {"r²SCAN+rVV10": 1.34, "rev-vdW-DF2": 1.25, "optB88-vdW": 1.23, "HSE06-D3(BJ)": 1.33, "ωB97M-V": 1.37}, "log10_rate_constant_per_second": {"r²SCAN+rVV10": [-3.3, -0.2, 1.8], "rev-vdW-DF2": [-2.2, 0.6, 2.6], "optB88-vdW": [-1.9, 0.9, 2.8], "HSE06-D3(BJ)": [-3.2, -0.1, 1.9], "ωB97M-V": [-3.6, -0.5, 1.6], "spread": [1.7, 1.4, 1.2]}}, "log10_reverse_rate_constant_per_second": {"r²SCAN+rVV10": [0.9, 3.2, 4.8], "rev-vdW-DF2": [2.8, 4.7, 6.1], "optB88-vdW": [1.5, 3.7, 5.2], "HSE06-D3(BJ)": [2.3, 4.3, 5.7], "ωB97M-V": [0.2, 2.7, 4.4], "spread": [2.6, 2.0, 1.7]}, "log10_rate_of_first_reaching_its_product_per_site_per_second": {"r²SCAN+rVV10": [-10.1, -8.5, -7.4], "rev-vdW-DF2": [-10.0, -8.5, -7.4], "optB88-vdW": [-6.0, -5.2, -4.6], "HSE06-D3(BJ)": [-9.7, -8.2, -7.2], "ωB97M-V": [-9.9, -8.4, -7.3], "spread": [4.1, 3.3, 2.8]}, "log10_rate_per_site_per_second_if_it_were_the_only_reaction": {"r²SCAN+rVV10": [-11.1, -11.8, -12.2], "rev-vdW-DF2": [-12.8, -13.2, -13.5], "optB88-vdW": [-7.5, -8.9, -9.8], "HSE06-D3(BJ)": [-12.0, -12.5, -12.9], "ωB97M-V": [-10.3, -11.1, -11.6], "spread": [5.3, 4.3, 3.7]}}, {"equation": "Ru(dmbd)(CO)₃ → Ru(dmbd)(CO)₂* + CO", "vibrations": "estimated", "over_its_transition_state_from_the_bound_molecule": {"log10_prefactor_per_second_at_250_C": 13.2, "log10_rate_constant_per_second": {"r²SCAN+rVV10": [-7.7, -3.7, -1.0], "rev-vdW-DF2": [-7.7, -3.7, -1.0], "optB88-vdW": [-6.6, -2.8, -0.3], "HSE06-D3(BJ)": [-7.5, -3.6, -0.9], "ωB97M-V": [-5.3, -1.7, 0.7], "spread": [2.4, 2.0, 1.7]}}, "log10_rate_per_site_per_second_if_it_were_the_only_reaction": {"r²SCAN+rVV10": [-14.5, -12.0, -10.3], "rev-vdW-DF2": [-15.5, -12.8, -11.0], "optB88-vdW": [-10.7, -8.9, -7.6], "HSE06-D3(BJ)": [-14.1, -11.7, -10.0], "ωB97M-V": [-11.6, -9.6, -8.3], "spread": [4.8, 3.9, 3.4]}}, {"equation": "[C₂H₃O₂]* + Ru(dmbd)(CO)₃ → [C₂H₃O₂]Ru(dmbd)(CO)₂* + CO, where the inhibitor's group is in square brackets", "vibrations": "calculated and estimated", "over_its_transition_state_from_the_bound_molecule": {"log10_prefactor_per_second_at_250_C": 14.0, "arrhenius_activation_energy_eV_at_250_C": {"r²SCAN+rVV10": 1.7, "rev-vdW-DF2": 1.7, "optB88-vdW": 1.73, "HSE06-D3(BJ)": 1.87, "ωB97M-V": 1.73}, "log10_rate_constant_per_second": {"r²SCAN+rVV10": [-6.2, -2.4, 0.2], "rev-vdW-DF2": [-6.3, -2.4, 0.2], "optB88-vdW": [-6.6, -2.7, 0.0], "HSE06-D3(BJ)": [-8.3, -4.0, -1.2], "ωB97M-V": [-6.6, -2.7, 0.0], "spread": [2.1, 1.6, 1.4]}}, "log10_reverse_rate_constant_per_second": {"r²SCAN+rVV10": [8.3, 9.1, 9.7], "rev-vdW-DF2": [8.4, 9.2, 9.8], "optB88-vdW": [7.7, 8.6, 9.3], "HSE06-D3(BJ)": [6.6, 7.7, 8.5], "ωB97M-V": [5.2, 6.6, 7.6], "spread": [3.2, 2.6, 2.2]}, "desorption_of_its_by_product": "at once", "log10_chance_that_a_colliding_molecule_reacts_before_it_leaves": {"r²SCAN+rVV10": [-17.2, -14.8, -13.1], "rev-vdW-DF2": [-18.3, -15.7, -13.9], "optB88-vdW": [-14.8, -12.9, -11.5], "HSE06-D3(BJ)": [-19.0, -16.3, -14.4], "ωB97M-V": [-17.1, -14.7, -13.1], "spread": [4.2, 3.4, 2.9]}, "log10_rate_per_site_per_second_if_it_were_the_only_reaction": {"r²SCAN+rVV10": [-13.0, -10.7, -9.0], "rev-vdW-DF2": [-14.1, -11.5, -9.8], "optB88-vdW": [-10.7, -8.7, -7.4], "HSE06-D3(BJ)": [-14.8, -12.1, -10.3], "ωB97M-V": [-12.9, -10.6, -8.9], "spread": [4.1, 3.4, 2.9]}}]}}, "run_times": ["annealing of the layer with the learned potential PET-MAD and D3(BJ), 2 runs (121 to 126 atoms): 353 to 488 s each on 16 vCPUs (AMD EPYC).", "search for the precursor's poses on the layer with the learned potential PET-MAD and D3(BJ), 2 runs (144 to 149 atoms): 718 to 875 s each on 16 vCPUs (AMD EPYC, Intel Xeon).", "search for the precursor's reaction in the layer with the learned potential PET-MAD and D3(BJ), 6 runs (144 to 149 atoms): 2,257 to 5,035 s each on 16 vCPUs (AMD EPYC, Intel Xeon).", "r²SCAN+rVV10 relaxation of a molecule in the DFT code, with the learned potential PET-MAD choosing the steps (23 atoms): 43 s on 16 vCPUs (AMD EPYC).", "r²SCAN+rVV10 single point of a molecule in the DFT code, with a search for lower electronic states (23 atoms): 45 s on 16 vCPUs (AMD EPYC).", "r²SCAN+rVV10 relaxation, with the learned potential PET-MAD choosing the steps, 24 runs (121 to 149 atoms): 30 to 179 s each on 16 vCPUs (AMD EPYC).", "anneals by molecular dynamics, and relaxations with a learned potential, and not DFT, 9 runs (144 to 149 atoms): 131 to 193 s each on one shared H100.", "r²SCAN+rVV10 single point, with a search for lower electronic states, 19 runs (121 to 149 atoms): 74 to 188 s each on 16 vCPUs (AMD EPYC).", "r²SCAN+rVV10 search for a saddle in the DFT code, with the learned potential PET-MAD choosing the steps, 9 runs (144 to 149 atoms): 167 to 714 s each on 16 vCPUs (AMD EPYC).", "r²SCAN+rVV10 held relaxation, with the learned potential PET-MAD choosing the steps, 2 runs (149 atoms): 96 to 115 s each on 16 vCPUs (AMD EPYC).", "r²SCAN+rVV10 relaxation of a molecule in the DFT code, with the learned potential PET-MAD choosing the steps (2 atoms): 14 s on 8 vCPUs (AMD EPYC).", "r²SCAN+rVV10 single point of a molecule in the DFT code, with a search for lower electronic states (2 atoms): 18 s on 8 vCPUs (AMD EPYC).", "rev-vdW-DF2 single point, with a search for lower electronic states, 2 runs (121 to 126 atoms): 54 to 57 s each on 16 vCPUs (AMD EPYC).", "optB88-vdW single point, with a search for lower electronic states, 2 runs (121 to 126 atoms): 54 to 68 s each on 16 vCPUs (AMD EPYC).", "HSE06-D3(BJ) single point, with a search for lower electronic states, 2 runs (121 to 126 atoms): 17 to 22 s each on one H100.", "ωB97M-V single point, with a search for lower electronic states (126 atoms): 32 s on one H200.", "rev-vdW-DF2 single point of a molecule in the DFT code, with a search for lower electronic states (23 atoms): 19 s on 16 vCPUs (AMD EPYC).", "optB88-vdW single point of a molecule in the DFT code, with a search for lower electronic states (23 atoms): 19 s on 16 vCPUs (AMD EPYC).", "HSE06-D3(BJ) single point of a molecule in the DFT code, with a search for lower electronic states (23 atoms): 10 s on one H200.", "ωB97M-V single point of a molecule in the DFT code, with a search for lower electronic states (23 atoms): 23 s on one H200.", "rev-vdW-DF2 single point of a molecule in the DFT code, with a search for lower electronic states (2 atoms): 12 s on 8 vCPUs (AMD EPYC).", "optB88-vdW single point of a molecule in the DFT code, with a search for lower electronic states (2 atoms): 10 s on 8 vCPUs (AMD EPYC).", "HSE06-D3(BJ) single point of a molecule in the DFT code, with a search for lower electronic states (2 atoms): 11 s on 8 vCPUs (AMD EPYC).", "ωB97M-V single point of a molecule in the DFT code, with a search for lower electronic states (2 atoms): 28 s on 8 vCPUs (AMD EPYC).", "rev-vdW-DF2 single points on 8 structures in the DFT code, with a search for lower electronic states (149 atoms): 522 s on 16 vCPUs (AMD EPYC).", "optB88-vdW single points on 8 structures in the DFT code, with a search for lower electronic states (149 atoms): 564 s on 16 vCPUs (AMD EPYC).", "HSE06-D3(BJ) single points on 8 structures in the DFT code, with a search for lower electronic states (149 atoms): 149 s on one H100.", "ωB97M-V single points on 8 structures in the DFT code, with a search for lower electronic states (149 atoms): 326 s on one H200.", "r²SCAN+rVV10 force constants by finite differences in the DFT code, 10 runs (23 to 149 atoms): 78 to 1,768 s each on 16 vCPUs (AMD EPYC, Intel Xeon).", "ωB97M-V single point, with a search for lower electronic states (121 atoms): 36 s on one H100.", "rev-vdW-DF2 single points on 9 structures in the DFT code, with a search for lower electronic states (144 atoms): 613 s on 16 vCPUs (AMD EPYC).", "optB88-vdW single points on 9 structures in the DFT code, with a search for lower electronic states (144 atoms): 604 s on 16 vCPUs (AMD EPYC).", "HSE06-D3(BJ) single points on 9 structures in the DFT code, with a search for lower electronic states (144 atoms): 275 s on one H200.", "ωB97M-V single points on 9 structures in the DFT code, with a search for lower electronic states (144 atoms): 330 s on one H100."]}